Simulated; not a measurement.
{"formula": "CsUH2Br8", "space_group": "P-1", "property": "Bader charges", "method": {"name": "r²SCAN+rVV10, with Bader's analysis of the density", "program": "our DFT code", "known_error": "In our tests on over 100 crystals, our DFT code's and VASP's mean charges of an element differed by 0.01 e in the median, and by about 0.3 e at most, in perchlorates, where our DFT code's match a calculation with all the electrons."}, "notes": ["Sites are numbered by element in the order of the structure's list, and are given only where an element's atoms differ by 0.05 e or more.", "A Bader charge is not an oxidation state: in a salt it's usually smaller, and in an alloy it also counts how the atoms share the space.", "Our own script averages the atoms' charges, and gives any maximum of the density on a bond between two like atoms of a non-metal or metalloid to those atoms.", "The values leave out spin–orbit coupling.", "The remaining notes are on the crystal's structure and ground state.", "A partly filled 5f shell has several states in r²SCAN, and a calculation can end in one that is up to 0.1 eV per atom above the lowest, with another gap and another ranking of the magnetic orders.", "The ground state's moments on uranium are the spins alone, without the orbital moments that spin–orbit coupling brings. The real moments on uranium, and their order, may be quite different, or they may vanish.", "r²SCAN puts the filled 5f levels of uranium too high and the empty ones too low, so the real gap may be much wider than r²SCAN's, as it was by 1.5 to 2 eV in our tests of three dioxides.", "With spin–orbit coupling a gap in r²SCAN+rVV10 is usually too narrow, so it needn't be nearer the real one than the gap without.", "r²SCAN+rVV10 can choose the wrong magnetic order, or give one to a crystal that really has none."], "caution": "The crystal's structure or ground state is in some doubt; see the notes after the results.", "structure": {"cell": {"a": 6.812, "b": 6.703, "c": 9.444, "alpha": 91.45, "beta": 61.34, "gamma": 81.4}, "sites": [["Cs", "1a", 0, 0, 0], ["U", "1b", 0, 0, 0.5], ["H", "2i", 0.448, 0.3938, 0.7259], ["Br", "2i", 0.0005, 0.3204, 0.6739], ["Br", "2i", 0.3205, 0.7773, 0.5518], ["Br", "2i", 0.3249, 0.1105, 0.2267], ["Br", "2i", 0.3226, 0.4508, 0.8987]], "relaxed_in": "r²SCAN+rVV10", "starting_structure": "a calculated one from the Alexandria database"}, "values": {"mean_charges_e": {"Cs": 0.87, "U": 2.26, "H": 0.19, "Br": -0.44}, "charges_of_unlike_sites_e": {"Br1": -0.5, "Br2": -0.52, "Br3": -0.52, "Br4": -0.21}, "mean_basin_volumes_Å3": {"Cs": 39.0, "U": 18.5, "H": 5.3, "Br": 37.9}}, "ground_state": {"method": "r²SCAN+rVV10", "program": "our DFT code", "energy_above_hull_meV_per_atom": 0, "magnetic_order": "antiferromagnetic", "kind_of_order_is_decided_in_this_method": false}, "notes_on_the_results": {"notes": ["The remaining notes are on the crystal's structure and ground state.", "The crystal's relaxation moved far from the starting structure.", "The crystal's strongest bonds, judged by their lengths, formed chains before its relaxation, and now form a three-dimensional network.", "The magnetic order is undecided, since the lowest states are too close to rank with confidence."]}, "run_times": {"this_property": ["Our DFT code, r²SCAN+rVV10 single point with Bader charges (24 atoms, 60 k-points, spin-polarised): 2.3 min on 16 vCPUs (Intel Xeon)."]}}